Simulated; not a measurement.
{"formula": "BaAl(BO3)F2", "space_group": "P6_3/m", "property": "Seebeck coefficient against doping and temperature", "of": {"carriers": "holes"}, "method": {"name": "Boltzmann equation at a constant relaxation time, on r²SCAN's bands with spin–orbit coupling", "program": "The DFT code and BoltzTraP2 26.3.1", "known_error": "In our only tests with gaps over 1 eV in r²SCAN, on three oxides and TiCoSb, whose gaps reach 2.2 eV, it fell short of all 14 measured coefficients, typically by a third. Our checks add no k-points between the lines that a note describes, so a value can occasionally be off by several times what they show, above all where many bands cross near an edge, as in a supercell."}, "notes": ["Each mass is that of one parabolic band with as many holes and the same conductivity or Seebeck coefficient.", "The values without an axis are for grains of all orientations side by side.", "While one sign of carrier conducts, the coefficient depends on how the relaxation time changes with energy, and not on its length. The second set of values has scattering in proportion to the density of states, which in doped crystals missed measurements by more, nearly always falling short, and sometimes had the wrong sign.", "Doping only moves the Fermi level in the static crystal's bands, which is crude at 10²¹ per cm³. Phonon drag and polarons are left out, and whether the crystal can be so doped or so heated isn't calculated.", "The remaining notes are on the crystal's structure and ground state.", "The gap in r²SCAN is typically 20 to 30% too narrow, by our tests."], "caution": "Some of these results are doubtful; see the notes after them.", "values": {"net_doping_per_cm3": [1e+18, 1e+19, 1e+20, 1e+21], "seebeck_coefficient_microvolt_per_K": {"300 K": [811, 613, 414, 213], "600 K": [850, 651, 453, 253], "900 K": [875, 676, 478, 278]}, "seebeck_coefficient_with_scattering_by_density_of_states_microvolt_per_K": {"300 K": [813, 615, 416, 216], "600 K": [847, 648, 450, 249], "900 K": [867, 668, 470, 270]}, "seebeck_coefficient_by_axis_microvolt_per_K": {"a": {"300 K": [809, 611, 412, 211], "600 K": [844, 645, 447, 246], "900 K": [864, 666, 467, 267]}, "c": {"300 K": [838, 640, 441, 239], "600 K": [906, 708, 509, 312], "900 K": [945, 747, 548, 350]}}, "conductivity_over_relaxation_time_1e18_per_ohm_m_s": {"300 K": [0.0051, 0.051, 0.51, 5.0], "600 K": [0.0041, 0.041, 0.41, 4.0], "900 K": [0.0032, 0.032, 0.32, 3.1]}, "conductivity_over_relaxation_time_by_axis_1e18_per_ohm_m_s": {"a": {"300 K": [0.007, 0.07, 0.7, 6.9], "600 K": [0.0055, 0.055, 0.55, 5.3], "900 K": [0.0042, 0.042, 0.42, 4.1]}, "c": {"300 K": [0.0011, 0.011, 0.11, 1.1], "600 K": [0.0012, 0.012, 0.12, 1.2], "900 K": [0.0013, 0.013, 0.13, 1.3]}}, "fermi_level_below_the_valence_band_top_eV": {"300 K": [-0.19, -0.13, -0.07, -0.01], "600 K": [-0.43, -0.31, -0.19, -0.06], "900 K": [-0.67, -0.49, -0.32, -0.13]}, "conductivity_mass_in_electron_masses": {"300 K": [5.6, 5.6, 5.6, 5.7], "600 K": [6.9, 6.9, 6.9, 7.1], "900 K": [8.7, 8.7, 8.7, 9.0]}, "seebeck_mass_in_electron_masses": {"300 K": [12, 12, 12, 11], "600 K": [7.9, 7.9, 7.8, 7.5], "900 K": [6.4, 6.4, 6.3, 6.1]}, "highest_power_factor_over_relaxation_time_1e10_W_per_m_K2_s": {"300 K": 23, "600 K": 25, "900 K": 24}, "doping_at_that_power_factor_per_cm3": {"300 K": 1e+21, "600 K": 1e+21, "900 K": 1e+21}, "seebeck_coefficient_at_that_power_factor_microvolt_per_K": {"300 K": 213, "600 K": 253, "900 K": 278}, "gap_of_these_bands_eV": 7.2}, "structure": {"cell": {"a": 4.887, "c": 9.372}, "sites": [["Ba", "2b", 0, 0, 0], ["Al", "2c", "1/3", "2/3", 0.25], ["B", "2d", "2/3", "1/3", 0.25], ["O", "6h", 0.3829, 0.0555, 0.25], ["F", "4f", "1/3", "2/3", 0.0538]], "relaxed_in": "r²SCAN", "starting_structure": "a calculated one from the Materials Project"}, "ground_state": {"method": "r²SCAN", "program": "dft", "energy_above_hull_meV_per_atom": 0, "magnetic_order": "none"}, "notes_on_the_results": {"notes": ["The holes are so heavy that they may hop rather than move in bands, which the calculation assumes.", "The bands have a gap of 7.20 eV, against a gap of 7.21 eV without spin–orbit coupling.", "Within 0.3 eV of their top, the valence bands have maxima at H (2 valleys, shared by 2 bands), at M (3 valleys, 0.16 eV lower), at Γ (one valley, 0.24 eV lower), at Γ (one valley, 0.27 eV lower) and further off at other points. Valleys with a barrier of under 15 meV between them count as one. Where two bands cross, the interpolation can make the crossing look like a valley.", "The sums count the calculated bands' states within 1.2 eV of the band edges, with BoltzTraP2's limit on the Fermi function's argument (fd._FD_XMAX) set to 60. For the second set, our script finds the mean squared velocity at each energy in bins of 0.005 meV, on up to eight randomly shifted k-meshes.", "BoltzTraP2 interpolated the bands from 297 k-points that symmetry leaves distinct, and misses further points near the edges by about 1 meV. The crystal's lattice planes lie up to 9.4 Å apart, so each k-point near a band edge was put on a line of 16 across the zone, at right angles to those planes. As a check, the sums were repeated with lines of half as many, and with a Fourier series that is smoother from one line to the next, each time with other random shifts. That changes the given tables of Seebeck coefficients and conductivities by 4% or less, with a coefficient's size taken as at least 86 μV/K and at most 500.", "The highest power factor is sought among the dopings of 10¹⁷ to 10²¹ per cm³ that give the coefficient the carriers' own sign, and leave the Fermi level within 0.5 eV of the gap. At 300, 600 and 900 K it is still rising at one of those limits."]}, "run_times": {"this_property": ["r²SCAN+SOC single point with band energies, 3 runs (16 atoms, 75 k-points): from 6 s (bands at 3 k-points) to 41 s (bands at 92 k-points) on 16 vCPUs (AMD EPYC), summing to 62 s.", "r²SCAN+SOC single point with band energies (16 atoms, 75 k-points, bands at 208 k-points): 50 s on 16 vCPUs (Intel Xeon).", "BoltzTraP2, band interpolation and Boltzmann transport, 3 runs (16 atoms, 14 bands): from 40 s (173 irreducible k-points) to 49 s (297 irreducible k-points) on 4 vCPUs (Intel Xeon), summing to 2.2 min.", "BoltzTraP2, band interpolation and search for valleys (16 atoms, 14 bands, 95 irreducible k-points): 3 s on 4 vCPUs (AMD EPYC).", "Together these used 39 vCPU-minutes."]}}